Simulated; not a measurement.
{"formula": "Sr3Pd7Pt2", "space_group": "R-3m", "property": "plasma frequency and Fermi velocity", "method": {"name": "r²SCAN", "program": "The DFT code and BoltzTraP2 26.3.1", "known_error": "In our tests on 28 metals, its plasma frequencies missed the measured ones by 13% in the median and were mostly too high, most of all in the magnets Fe and FeSn, at 1.7 and 2.6 times the measured."}, "notes": ["BoltzTraP2 interpolated the bands from 5538 irreducible k-points. The sums over the Fermi surface are at 300 K, without spin–orbit coupling. The plasma frequency is Drude's, unscreened. All electrons are taken to have one mean free path λ, which isn't calculated. Correlations that make electrons heavier are left out."], "structure": {"cell": {"a": 5.508, "c": 26.584}, "sites": [["Sr", "3a", 0, 0, 0], ["Sr", "6c", 0, 0, 0.1394], ["Pd", "3b", 0, 0, 0.5], ["Pd", "18h", 0.1658, 0.8342, 0.2513], ["Pt", "6c", 0, 0, 0.3327]], "relaxed_in": "r²SCAN", "starting_structure": "a calculated one from the Open Quantum Materials Database"}, "values": {"plasma_frequency_eV": 2.54, "rms_fermi_velocity_1e5_m_per_s": 2.23, "resistivity_times_mean_free_path_1e-16_ohm_m2": 22.0, "lowest_plasma_frequency_eV": 2.43, "highest_plasma_frequency_eV": 2.6, "resistivity_times_mean_free_path_along_best_axis_1e-16_ohm_m2": 21.2, "resistivity_times_mean_free_path_along_worst_axis_1e-16_ohm_m2": 22.4}, "ground_state": {"method": "r²SCAN", "program": "dft", "energy_above_hull_meV_per_atom": 69, "magnetic_order": "none"}, "notes_on_the_results": {"notes": ["The plasma frequency is 2.60 eV in the ab plane and 2.43 along c, with a root mean square of 2.54. On their own k-mesh, these sums have 0.96 states per eV and atom at the Fermi level.", "The resistivity times λ is 22.4 × 10⁻¹⁶ Ω m² in the ab plane and 21.2 along c, with a harmonic mean of 22.0."]}, "run_times": {"this_property": ["r²SCAN single point with band energies (12 atoms, 196 k-points, bands at 48 k-points): 43 s on 4 vCPUs (Intel Xeon).", "r²SCAN single point with band energies, 18 runs (12 atoms, 196 k-points): from 15 s (bands at 598 k-points) to 59 s (bands at 320 k-points) on 16 vCPUs, summing to 9.2 min.", "BoltzTraP2, band interpolation and Boltzmann transport, 5 runs (12 atoms, 7 bands): from 3 s (48 irreducible k-points) to 20 s (1,794 irreducible k-points) on 4 vCPUs (AMD EPYC), summing to 37 s.", "BoltzTraP2, band interpolation and Boltzmann transport (12 atoms, 7 bands, 5,538 irreducible k-points): 1.7 min on 32 vCPUs (AMD EPYC).", "Together these used 3.4 vCPU-hours."]}}